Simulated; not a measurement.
{"material": "amorphous Si₈₅Ca₁₅ oxynitride with 52% N", "nominal_atomic_percent": {"Ca": 6.08, "N": 30.93, "O": 28.55, "Si": 34.44}, "how_its_cells_were_made": "The learned potential PET-MAD-S 1.6 cooled 6 melts of about 99 atoms (starting temperature 3700 to 4200 K) at 81 to 93 K/ps, with its pressure corrected to DFT's, to 45% of their starting temperature, and then to 300 K in a few ps. VASP, in r²SCAN+rVV10 without spin, then relaxed each glass's atoms and volume at 0 K. Springs kept the hot anions from pairing. So fast a quench leaves more disorder than a real glass has, and the composition may really crystallise or unmix.", "cell": "Number 1 of 6. One cell's values scatter about the glass's.", "atoms_in_the_cell": {"Ca": 6, "N": 32, "O": 30, "Si": 36}, "structure": {"method": "A learned potential's quench, last relaxed in r²SCAN+rVV10 by our DFT code.", "cubic_cell_side_angstrom": 11.056, "positions_angstrom": {"Ca": [[10.65, 1.12, 10.79], [1.89, 4.37, 3.09], [0.64, 1.41, 7.4], [3.37, 5.12, 6.47], [7.88, 6.39, 9.33], [9.04, 9.8, 6.36]], "N": [[7.37, 10.33, 8.22], [3.58, 10.48, 3.49], [1.73, 8.24, 4.46], [3.99, 9.85, 0.18], [1.01, 9.96, 10.69], [10.12, 5.62, 8.5], [0.45, 3.13, 9.61], [1.95, 6.4, 2.08], [2.08, 3.43, 0.87], [2.15, 0.64, 1.35], [6.15, 2.21, 9.02], [10.31, 10.36, 8.55], [1.56, 5.59, 10.46], [8.31, 7.6, 1.74], [5.31, 6.24, 5.76], [3.01, 2.17, 3.05], [4.65, 1.81, 0.53], [8.73, 5.33, 3.32], [6.1, 6.13, 2.89], [1.81, 9.07, 1.83], [6.2, 0.25, 1.87], [1.92, 10.36, 8.1], [4.49, 1.62, 5.21], [7.03, 7.71, 7.51], [3.5, 10.14, 5.91], [10.75, 7.73, 6.46], [9.89, 9.6, 1.42], [5.87, 4.29, 10.58], [10.87, 7.46, 0.46], [10.18, 7.73, 3.62], [8.64, 8.59, 10.03], [4.02, 4.4, 4.24]], "O": [[3.97, 0.93, 7.77], [6.02, 10.98, 10.25], [9.2, 3.5, 5.22], [3.38, 3.39, 9.62], [9.61, 0.96, 6.1], [1.3, 11.05, 4.22], [7.9, 5.31, 0.74], [3.24, 7.67, 9.71], [5.88, 8.26, 9.82], [3.91, 7.68, 3.29], [8.13, 5.96, 5.85], [6.69, 4.21, 4.64], [8.48, 0.6, 9.96], [8.18, 9.8, 3.55], [5.65, 2.68, 2.97], [8.72, 3.81, 9.95], [0.31, 5.8, 4.44], [2.37, 2.79, 6.59], [10.81, 5.23, 1.82], [4.71, 7.28, 0.81], [4.84, 3.4, 7.12], [4.74, 9.52, 8.06], [1.74, 6.17, 7.82], [6.07, 10.56, 4.57], [6.0, 8.84, 2.44], [7.44, 2.61, 0.98], [7.4, 2.44, 6.78], [0.69, 7.91, 8.98], [9.82, 2.94, 7.71], [6.79, 4.91, 7.77]], "Si": [[6.62, 10.15, 3.1], [7.43, 3.95, 11.02], [3.48, 10.42, 7.58], [3.82, 2.15, 6.71], [6.38, 3.32, 7.68], [4.93, 3.02, 10.12], [4.53, 11.01, 4.83], [6.96, 0.7, 9.22], [0.36, 8.99, 0.94], [1.85, 3.84, 10.32], [6.13, 1.95, 1.67], [4.34, 2.78, 3.96], [6.71, 6.32, 6.65], [8.81, 10.08, 9.27], [0.03, 6.73, 7.74], [6.24, 8.94, 8.31], [1.93, 6.79, 9.35], [2.39, 10.16, 0.65], [2.98, 2.16, 1.31], [9.26, 8.18, 0.42], [8.21, 4.72, 4.81], [9.15, 8.75, 2.74], [2.4, 9.8, 4.67], [0.25, 7.48, 4.92], [5.47, 5.31, 4.36], [10.13, 3.99, 8.98], [2.39, 0.56, 3.08], [7.67, 6.06, 2.19], [10.27, 6.01, 3.19], [5.14, 0.01, 0.49], [0.82, 6.15, 0.89], [4.48, 8.26, 10.61], [2.35, 7.78, 2.85], [8.99, 2.4, 6.41], [5.18, 7.45, 2.34], [0.73, 9.67, 8.99]]}}, "density": {"method": "The volume that VASP's r²SCAN+rVV10 gave after the learned potential's quench.", "known_error": "It was 4% from the measured density (root mean square) in 45 oxide glasses and dense films.", "g_per_cm3": 2.68}, "thermal_conductivity": {"method": "Calculated by the harmonic theory of Allen and Feldman, in r²SCAN+rVV10 without spin, by our plane-wave PAW DFT code. That relaxed the cell's atoms again at its volume, to 0.003 eV/Å, and found its force constants by perturbation theory, at 500 eV and Γ. They were interpolated to 4×4×4 wavevectors, with the long-ranged forces of the Born charges. A mode's diffusivity sums its couplings to the others by the heat flux, and we gave that sum's delta function a Gaussian's standard deviation of 1.5 meV, which is four spacings of the lower half of the modes. The modes have Bose–Einstein statistics, and the structure is frozen at every temperature. Anharmonicity, the long free paths of sound waves, any electrons' heat and a film's interfaces are left out.", "known_error": "It usually reads low, and it failed its check on films. For about 55 bulk oxide glasses at room temperature, it gave a median 0.8 of the measured value, and 0.65 to 1.1 for eight in ten. About a quarter of those were measured as diffusivities, which we multiplied by our own heat capacities. For 19 oxide and nitride films the median was 0.8 too, but that range was 0.5 to 1.6, and it predicted the changes between one laboratory's films no better than assuming none. In–Zn and In–Ga–Zn oxides read 0.45 to 0.75, and no oxide of Hf or Zr could be checked. Other temperatures are nearly unchecked, and the cold values can be much lower still, as Si₃N₄'s was at 100 K.", "at_300_k_w_per_m_k": 0.961, "along_x_y_and_z_at_300_k_w_per_m_k": [0.995, 0.929, 0.96], "by_temperature_w_per_m_k": {"100 K": 0.417, "150 K": 0.621, "200 K": 0.77, "250 K": 0.879, "300 K": 0.961, "400 K": 1.07, "500 K": 1.14, "600 K": 1.19}}, "dielectric_response": {"method": "Perturbation theory in r²SCAN+rVV10 by our DFT code, on a shifted 2×2×2 mesh, with the ions' part from the harmonic modes at Γ. One soft mode can dominate that part in a cell.", "known_error": "These weren't themselves checked against measurements. In 356 oxide cells both constants were a median 2% above those of a method in VASP, whose static constant erred by about 25% against measured oxides. That one was 1.6 to 1.8 times too high for five of nine films with much La or Zr, and only 0.4 to 0.6 of the four highest measured constants, those of Nb₂O₅, SrTa₂O₆, LaLuO₃ and a bismuth borate.", "electronic_dielectric_constant": 3.1, "static_dielectric_constant": 7.43, "mean_born_charges_e": {"Ca": 2.39, "N": -2.2, "O": -1.86, "Si": 3.1}}, "run_times": ["r²SCAN+rVV10 relaxation, perturbation theory with a field and Allen–Feldman sums in our DFT code (104 atoms): 465 s on 16 vCPUs (AMD EPYC)."]}